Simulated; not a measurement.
{"formula": "FeTa2S6", "space_group": "Cm", "property": "band gap under pressure", "method": {"name": "r²SCAN+rVV10, from cells of slightly less and more volume with the shape and atoms relaxed, at 0 K", "program": "dft", "known_error": "In our tests of r²SCAN on nine mostly stiff crystals without moments, the gap's dE/d ln V was on average 1.0 eV from the measured one and its dE/dP 7 meV per GPa, though a soft crystal's error per GPa can be many times that."}, "notes": ["Its molecules, chains or layers are only weakly bound to one another, so the modulus, and any slope per GPa, is rough.", "The slopes leave out spin–orbit coupling, which can change them.", "The remaining notes are on the crystal's structure and ground state.", "The gap in r²SCAN+rVV10 is typically 20 to 30% too narrow, by our tests."], "caution": "Some of these results are doubtful; see the notes after them.", "values": {"gap_slope_with_pressure_meV_per_GPa": -17.0, "gap_slope_with_log_volume_eV": 0.63, "least_direct_gap_slope_with_log_volume_eV": 0.17, "hydrostatic_bulk_modulus_GPa": 37.2}, "structure": {"cell": {"a": 5.59, "b": 9.678, "c": 6.384, "beta": 106.78}, "sites": [["Fe", "2a", 0, 0, 0], ["Ta", "4b", -0.0003, 0.3333, 0.0004], ["S", "2a", 0.6031, 0, 0.7535], ["S", "2a", 0.7646, 0, 0.2456], ["S", "4b", 0.0765, 0.1582, 0.754], ["S", "4b", 0.2392, 0.1582, 0.2468]], "relaxed_in": "r²SCAN+rVV10", "starting_structure": "a calculated one, made by putting other elements into a structure from the Materials Project or the Crystallography Open Database and relaxing it with the learned potential PET-OMat"}, "ground_state": {"method": "r²SCAN+rVV10", "program": "dft", "energy_above_hull_meV_per_atom": 42, "band_gap_eV": 1.34, "band_gap_with_spin_orbit_eV": 1.25, "magnetic_order": "none"}, "notes_on_the_results": {"notes": ["With 2% less and more volume (steps of 0.02 in ln V), and the shape and atoms relaxed, the pressure changes by +0.84 and −0.65 GPa, which is a bulk modulus of 37.2 GPa. Each 1% of volume changes a by 0.10%, b by 0.11% and c by 0.73%, and the angles too.", "The r²SCAN+rVV10 gap changes by −13 meV when squeezed and by +13 meV when stretched, so dE/d ln V is 0.63 eV and dE/dP is −17.0 meV per GPa.", "The least direct gap changes by −2 meV when squeezed and by +4 meV when stretched, so its dE/d ln V is 0.17 eV and its dE/dP is −4.6 meV per GPa.", "A slope of under 1 eV in the volume is within the method's error, so even its sign is unsure."]}, "run_times": {"this_property": ["r²SCAN+rVV10 relaxation in a fixed cell, 7 runs (9 atoms, 240 k-points): from 13 s (1 step) to 20 s (4 steps) on 16 vCPUs (AMD EPYC), summing to 2.0 min.", "r²SCAN+rVV10 single point with band energies, 3 runs (9 atoms, 63 k-points): from 19 s (bands at 66 k-points) to 19 s (bands at 60 k-points) on 4 vCPUs (AMD EPYC), summing to 57 s.", "Together these used 36 vCPU-minutes."]}}